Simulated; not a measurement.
{"material": "amorphous Si₀.₆Sr₀.₄O₀.₉₇N₀.₄₂ on InGaSb₂", "family": "amorphous insulators on silicon, germanium and other cubic channels", "design": {"channel": "InGaSb2", "host": "Si", "guest": "Sr", "share": 0.4, "nitrogen": 0.3}, "what": "one cell of amorphous Si₀.₆Sr₀.₄O₀.₉₇N₀.₄₂", "formula": "Sr19N20O47Si29", "method": "Quenched from the melt with the learned potential PET-MAD, which also gave the vibrations, and relaxed with its cell in r²SCAN (our DFT code). The gap with vibrations is from one snapshot, so its difference from the gap at rest is noisy. A gap is at Γ. It passes over one filled level for every 20 anions, and up to as many empty ones that are spread over fewer than ten atoms. The optical permittivity is from r²SCAN in VASP.", "check_against_measurements": {"summary": "This method failed its check, against internal photoemission from one group on 12 channels and photoemission from seven groups on silicon. Between channels, a change in the insulator's conduction edge over the channel's valence edge was 0.68 eV off (root mean square), where 0.5 was allowed and predicting no change gives 0.70. A change of insulator was 0.69 eV off for electrons, against 0.64, and 0.87 for holes, against 0.92. Without silica, both were about twice as far off as predicting no change. Against internal photoemission, the conduction edges of insulators other than silica lay 0.5 eV too low on silicon, on average, and 0.5 eV too high on germanium. Barriers for holes were 0.7 eV too high on average, and Al₂O₃'s and HfO₂'s on silicon 0.9 to 2.3 eV too high. Nine of the alloy channels weren't compared, SiGe among them. The channel's gap, which the barrier for electrons subtracts, is unchecked, as are the density, the permittivity and the bonds.", "properties": {}}, "caveats": ["By our own rule, a cell is partly crystallised if its cations' strongest Bragg peak is over half a perfect crystal's. Glassy ones have 0.15 to 0.4 of it, and some lie between.", "The hybrid's gaps of these glasses can miss those of real films by about 2 eV either way. Silica's is 9.9 eV against a measured 8.9 (Afanas'ev and Stesmans, 2000)."], "quench_ps": 13.8, "partly_crystallised": false, "density_g_cm3": 3.5, "optical_permittivity_zz": 2.965, "gap_ev": {"r2scan": 3.147, "hse06": 4.01, "dielectric_dependent_pbe0": 5.468, "dielectric_dependent_pbe0_with_vibrations": 5.444}, "cations": {"Si": {"anions_around": 4.0, "median_bond_angstrom": 1.681}, "Sr": {"anions_around": 6.158, "median_bond_angstrom": 2.608}}, "largest_force_left_ev_angstrom": 0.047, "structure_from_learned_potential": {"lattice_angstrom": [[12.003, 0.0, 0.0], [0.0, 12.003, 0.0], [0.0, 0.0, 12.003]], "sites_fractional": [["N", 0.9745, 0.977, 0.8114], ["Si", 0.9072, 0.8763, 0.7223], ["N", 0.835, 0.5709, 0.8841], ["N", 0.7118, 0.3709, 0.7382], ["Si", 0.7608, 0.6118, 0.5508], ["O", 0.8299, 0.6735, 0.4465], ["Sr", 0.7308, 0.8704, 0.098], ["Sr", 0.9958, 0.4941, 0.998], ["Si", 0.6678, 0.0468, 0.9045], ["O", 0.2548, 0.674, 0.4303], ["O", 0.9162, 0.8376, 0.3338], ["Si", 0.0202, 0.4218, 0.6366], ["O", 0.138, 0.2485, 0.4248], ["Sr", 0.3019, 0.9019, 0.3903], ["O", 0.753, 0.4777, 0.1127], ["Sr", 0.1984, 0.001, 0.0412], ["Si", 0.4506, 0.0643, 0.0006], ["Si", 0.3179, 0.2246, 0.1281], ["N", 0.6612, 0.2588, 0.5708], ["Sr", 0.555, 0.5176, 0.4117], ["N", 0.0458, 0.1227, 0.5783], ["N", 0.136, 0.3329, 0.6408], ["O", 0.798, 0.0523, 0.9494], ["O", 0.8432, 0.1621, 0.4707], ["O", 0.3743, 0.3934, 0.3572], ["Sr", 0.3745, 0.9775, 0.7518], ["O", 0.6403, 0.6648, 0.5699], ["N", 0.9091, 0.3316, 0.5944], ["Sr", 0.3829, 0.749, 0.066], ["N", 0.644, 0.1109, 0.779], ["O", 0.6407, 0.1606, 0.3688], ["Si", 0.3001, 0.4258, 0.2493], ["N", 0.6861, 0.8205, 0.3214], ["O", 0.0417, 0.5087, 0.5281], ["O", 0.9281, 0.29, 0.062], ["O", 0.3628, 0.3593, 0.8954], ["O", 0.1353, 0.8586, 0.8906], ["Si", 0.9502, 0.1727, 0.1197], ["Sr", 0.4349, 0.1974, 0.4525], ["N", 0.0029, 0.4984, 0.7547], ["Sr", 0.5556, 0.5421, 0.7187], ["Si", 0.8096, 0.753, 0.3312], ["Si", 0.2153, 0.6588, 0.298], ["N", 0.7655, 0.9062, 0.7251], ["Si", 0.1502, 0.2495, 0.2923], ["Si", 0.0682, 0.9782, 0.5735], ["Sr", 0.2395, 0.4656, 0.512], ["O", 0.4239, 0.1493, 0.8931], ["O", 0.5261, 0.8257, 0.1775], ["O", 0.3715, 0.8054, 0.561], ["N", 0.9521, 0.7524, 0.7919], ["Si", 0.7116, 0.6234, 0.9147], ["O", 0.4248, 0.1394, 0.1186], ["O", 0.1905, 0.0644, 0.8471], ["Si", 0.6372, 0.2521, 0.7147], ["Si", 0.7659, 0.3692, 0.605], ["O", 0.0863, 0.624, 0.3105], ["O", 0.0492, 0.6875, 0.9971], ["O", 0.9368, 0.8768, 0.9988], ["O", 0.6669, 0.7144, 0.8201], ["Si", 0.5693, 0.7415, 0.2785], ["Si", 0.3077, 0.4393, 0.9982], ["O", 0.2911, 0.5608, 0.2393], ["Si", 0.387, 0.694, 0.4887], ["Si", 0.1157, 0.9661, 0.8015], ["N", 0.8435, 0.1349, 0.6965], ["N", 0.7461, 0.4765, 0.5143], ["N", 0.4725, 0.7192, 0.3805], ["O", 0.1674, 0.3825, 0.264], ["Sr", 0.5769, 0.8619, 0.5165], ["O", 0.613, 0.5327, 0.9123], ["Sr", 0.7653, 0.3631, 0.9351], ["O", 0.2785, 0.1643, 0.5751], ["Si", 0.471, 0.277, 0.8763], ["Si", 0.7318, 0.6025, 0.1585], ["N", 0.385, 0.9465, 0.9844], ["Sr", 0.0281, 0.7236, 0.5073], ["Sr", 0.1658, 0.2684, 0.85], ["O", 0.1602, 0.9412, 0.6752], ["O", 0.7113, 0.6838, 0.0392], ["Si", 0.6516, 0.8435, 0.7858], ["O", 0.4082, 0.5754, 0.5535], ["Si", 0.7431, 0.0452, 0.6853], ["Si", 0.9158, 0.187, 0.5944], ["O", 0.4538, 0.0137, 0.4032], ["Si", 0.9112, 0.6044, 0.7709], ["N", 0.9558, 0.8981, 0.5939], ["Si", 0.7052, 0.1557, 0.4833], ["O", 0.5713, 0.3025, 0.9578], ["O", 0.0497, 0.1871, 0.2252], ["N", 0.607, 0.6105, 0.2285], ["O", 0.2295, 0.7721, 0.2249], ["Si", 0.0172, 0.7846, 0.9137], ["O", 0.3731, 0.5542, 0.0047], ["O", 0.8468, 0.6351, 0.6523], ["Sr", 0.9214, 0.4877, 0.3676], ["O", 0.0033, 0.0887, 0.0144], ["O", 0.2266, 0.1946, 0.0389], ["O", 0.1192, 0.9471, 0.4527], ["N", 0.347, 0.3666, 0.1266], ["Sr", 0.9422, 0.031, 0.3579], ["O", 0.5911, 0.0732, 0.0143], ["N", 0.8404, 0.6612, 0.2251], ["Si", 0.1555, 0.2158, 0.5633], ["O", 0.6471, 0.9105, 0.9065], ["O", 0.1784, 0.4317, 0.9762], ["Si", 0.9247, 0.0052, 0.9401], ["O", 0.5413, 0.8701, 0.719], ["O", 0.5035, 0.2858, 0.743], ["O", 0.2694, 0.1912, 0.2554], ["Sr", 0.5661, 0.023, 0.2515], ["O", 0.6841, 0.0389, 0.5576], ["Sr", 0.5437, 0.4615, 0.0837], ["Sr", 0.0167, 0.7587, 0.1797], ["O", 0.864, 0.0905, 0.1799]]}, "structure_after_r2scan": {"lattice_angstrom": [[12.128, 0.472, -0.461], [0.472, 11.7, 0.45], [-0.461, 0.45, 11.794]], "sites_fractional": [["N", 0.9818, 0.9739, 0.812], ["Si", 0.9179, 0.8723, 0.7225], ["N", 0.8712, 0.5589, 0.9041], ["N", 0.7165, 0.3758, 0.7398], ["Si", 0.7432, 0.6322, 0.5747], ["O", 0.7594, 0.7424, 0.4802], ["Sr", 0.5691, 0.7932, 0.0372], ["Sr", 0.032, 0.4893, 0.0562], ["Si", 0.6842, 0.0572, 0.9029], ["O", 0.2607, 0.6668, 0.419], ["O", 0.8531, 0.8652, 0.3231], ["Si", 0.0211, 0.4151, 0.63], ["O", 0.1606, 0.25, 0.4157], ["Sr", 0.2954, 0.8993, 0.3821], ["O", 0.7842, 0.4583, 0.179], ["Sr", 0.231, 0.9988, 0.0523], ["Si", 0.468, 0.0711, 0.9869], ["Si", 0.3322, 0.2308, 0.1235], ["N", 0.6605, 0.2871, 0.5601], ["Sr", 0.5528, 0.4806, 0.4243], ["N", 0.0433, 0.1191, 0.557], ["N", 0.137, 0.317, 0.6343], ["O", 0.8142, 0.0749, 0.9414], ["O", 0.8293, 0.1826, 0.4508], ["O", 0.3611, 0.3975, 0.357], ["Sr", 0.3694, 0.9895, 0.7439], ["O", 0.6323, 0.6649, 0.6329], ["N", 0.9064, 0.3337, 0.5895], ["Sr", 0.2879, 0.7107, 0.0479], ["N", 0.652, 0.1217, 0.7666], ["O", 0.6155, 0.1994, 0.3559], ["Si", 0.2958, 0.4338, 0.2349], ["N", 0.6318, 0.8189, 0.2794], ["O", 0.0318, 0.5072, 0.5189], ["O", 0.9852, 0.2935, 0.0229], ["O", 0.3601, 0.3709, 0.877], ["O", 0.1506, 0.8504, 0.9088], ["Si", 0.982, 0.1794, 0.1054], ["Sr", 0.4223, 0.1838, 0.4501], ["N", 0.0153, 0.4795, 0.7533], ["Sr", 0.5471, 0.5434, 0.7604], ["Si", 0.7597, 0.7708, 0.3381], ["Si", 0.1962, 0.6719, 0.29], ["N", 0.7738, 0.904, 0.7194], ["Si", 0.1711, 0.2452, 0.2818], ["Si", 0.0709, 0.9661, 0.5699], ["Sr", 0.235, 0.4639, 0.513], ["O", 0.4301, 0.16, 0.872], ["O", 0.4348, 0.769, 0.1747], ["O", 0.3741, 0.7902, 0.5585], ["N", 0.9716, 0.7424, 0.8031], ["Si", 0.7526, 0.6167, 0.9436], ["O", 0.4395, 0.1428, 0.1047], ["O", 0.1885, 0.0664, 0.8518], ["Si", 0.6373, 0.2677, 0.706], ["Si", 0.767, 0.3842, 0.6076], ["O", 0.0754, 0.6316, 0.306], ["O", 0.0723, 0.6859, 0.0291], ["O", 0.9428, 0.8697, 0.9953], ["O", 0.6851, 0.7198, 0.8546], ["Si", 0.5324, 0.7174, 0.2723], ["Si", 0.329, 0.4526, 0.9822], ["O", 0.2648, 0.5726, 0.2159], ["Si", 0.3897, 0.6739, 0.495], ["Si", 0.1215, 0.9653, 0.809], ["N", 0.8465, 0.1269, 0.6773], ["N", 0.7458, 0.5042, 0.5178], ["N", 0.4831, 0.6862, 0.3993], ["O", 0.169, 0.3802, 0.2307], ["Sr", 0.5675, 0.8519, 0.5197], ["O", 0.6595, 0.5261, 0.9508], ["Sr", 0.7904, 0.3509, 0.938], ["O", 0.279, 0.1318, 0.5826], ["Si", 0.4715, 0.289, 0.8561], ["Si", 0.7379, 0.5899, 0.1968], ["N", 0.4154, 0.9486, 0.9753], ["Sr", 0.9827, 0.7161, 0.4871], ["Sr", 0.1466, 0.2968, 0.8566], ["O", 0.1634, 0.9341, 0.6852], ["O", 0.7616, 0.6708, 0.0713], ["Si", 0.6694, 0.8489, 0.791], ["O", 0.4075, 0.5512, 0.5713], ["Si", 0.7422, 0.0493, 0.6744], ["Si", 0.9142, 0.1863, 0.5797], ["O", 0.4536, 0.0049, 0.3915], ["Si", 0.9319, 0.5953, 0.7819], ["N", 0.9613, 0.8927, 0.5926], ["Si", 0.6944, 0.1829, 0.4714], ["O", 0.5748, 0.3143, 0.9373], ["O", 0.0815, 0.1713, 0.2177], ["N", 0.6003, 0.5959, 0.2209], ["O", 0.1964, 0.7957, 0.22], ["Si", 0.032, 0.7806, 0.9279], ["O", 0.4079, 0.5559, 0.9813], ["O", 0.8541, 0.6408, 0.6619], ["Sr", 0.8925, 0.4471, 0.3776], ["O", 0.0183, 0.0683, 0.0269], ["O", 0.2332, 0.2056, 0.0381], ["O", 0.1143, 0.9355, 0.4489], ["N", 0.3605, 0.3742, 0.1222], ["Sr", 0.9352, 0.042, 0.3458], ["O", 0.6055, 0.0836, 0.0061], ["N", 0.8215, 0.6473, 0.2945], ["Si", 0.158, 0.2015, 0.5597], ["O", 0.6766, 0.919, 0.9085], ["O", 0.199, 0.4781, 0.9676], ["Si", 0.9343, 0.0037, 0.9399], ["O", 0.5508, 0.883, 0.7258], ["O", 0.503, 0.3096, 0.7228], ["O", 0.2961, 0.1909, 0.2556], ["Sr", 0.5805, 0.0296, 0.2527], ["O", 0.6726, 0.0587, 0.5435], ["Sr", 0.5744, 0.4291, 0.1033], ["Sr", 0.9473, 0.7582, 0.1779], ["O", 0.875, 0.1532, 0.1671]]}, "run_times": ["r²SCAN and HSE06 on the channel's crystal in our DFT code (8 atoms): 296 s on 16 vCPUs (Intel Xeon).", "melt, quench and vibrations of the glass with PET-MAD, 6 runs (115 atoms): 3,086 to 3,284 s each on 4 vCPUs (AMD EPYC).", "r²SCAN relaxation of the glass in our DFT code, 6 runs (115 atoms): 226 to 850 s each on 16 vCPUs (AMD EPYC, Intel Xeon).", "levels of the glass in our DFT code, once with HSE06 and twice with dielectric-dependent PBE0, 6 runs (115 atoms): 249 to 459 s each on 16 vCPUs (AMD EPYC, Intel Xeon).", "melt and quench of the insulator on the channel with PET-MAD, 10 runs (285 atoms): 802 to 4,012 s each on 16 vCPUs (AMD EPYC, Intel Xeon).", "r²SCAN relaxation of the stack in our DFT code, 10 runs (285 atoms): 461 to 1,709 s each on 16 vCPUs (AMD EPYC, Intel Xeon)."]}